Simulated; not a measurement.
{"formula": "AcCrUO6", "space_group": "P-31c", "property": "Bader charges", "method": {"name": "r²SCAN+U (U = 1 eV on Cr and 1 eV on uranium), with Bader's analysis of the density", "program": "our DFT code", "known_error": "In our tests on over 100 crystals, our DFT code's and VASP's mean charges of an element differed by 0.01 e in the median, and by about 0.3 e at most, in perchlorates, where our DFT code's match a calculation with all the electrons."}, "notes": ["A Bader charge is not an oxidation state: in a salt it's usually smaller, and in an alloy it also counts how the atoms share the space.", "Our own script averages the atoms' charges, and gives any maximum of the density on a bond between two like atoms of a non-metal or metalloid to those atoms.", "The values leave out spin–orbit coupling.", "The remaining notes are on the crystal's structure and ground state.", "In our tests on oxides, the gap in r²SCAN with a U missed measured ones by 0.5 eV on average, and was about as often too wide as too narrow.", "With spin–orbit coupling a gap in r²SCAN+U is usually too narrow, so it needn't be nearer the real one than the gap without.", "r²SCAN+U can choose the wrong magnetic order, or give one to a crystal that really has none."], "caution": "The crystal's structure or ground state is in some doubt; see the notes after the results.", "values": {"mean_charges_e": {"Cr": 1.87, "Ac": 2.41, "U": 2.98, "O": -1.21}, "mean_basin_volumes_Å3": {"Cr": 7.8, "Ac": 22.9, "U": 14.3, "O": 15.1}}, "structure": {"cell": {"a": 5.394, "c": 10.774}, "sites": [["Cr", "2c", "1/3", "2/3", 0.25], ["Ac", "2b", 0, 0, 0], ["U", "2d", "2/3", "1/3", 0.25], ["O", "12i", 0.0116, 0.3738, 0.1466]], "relaxed_in": "r²SCAN+U (U = 1 eV on Cr and 1 eV on uranium)", "starting_structure": "a calculated one from the Alexandria database"}, "ground_state": {"method": "r²SCAN+U", "program": "our DFT code", "energy_above_hull_meV_per_atom": 8, "magnetic_order": "antiferromagnetic", "kind_of_order_is_decided_in_this_method": false}, "notes_on_the_results": {"notes": ["The remaining notes are on the crystal's structure and ground state.", "The magnetic order is undecided, since the lowest states are too close to rank with confidence.", "The gap depends on the order: in r²SCAN+U and on the same k-points, another state, with a net moment of 3.0 μB per formula unit, has a gap that is 0.21 eV narrower."]}, "run_times": {"this_property": ["Our DFT code, r²SCAN+U single point with Bader charges (18 atoms, 196 k-points, spin-polarised): 68 s on 16 vCPUs (Intel Xeon)."]}}